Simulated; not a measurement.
{"formula": "Y2Pd4ZnGa3", "space_group": "P-4m2", "property": "electric field gradients and quadrupole couplings", "method": {"name": "r²SCAN", "program": "our DFT code", "known_error": "In our tests on 74 crystals, 83 quadrupole couplings of various elements lay typically 10% from the measured ones, and within 25% four times in five, though small ones can be far off."}, "notes": ["The gradients are for atoms at rest. Vzz is the tensor's principal value of largest size. A coupling is the size of eQVzz/h, for the isotope's tabulated quadrupole moment Q (Stone, IAEA, INDC(NDS)-0833, 2021). A site's number counts its element's sites in the structure's order."], "caution": "Some of these results are doubtful; see the notes after them.", "values": {"sites": {"Y": {"Vzz_1e21_V_per_m2": 4.07, "asymmetry": 0.13}, "Pd1": {"Vzz_1e21_V_per_m2": 0.92, "asymmetry": 0.0, "isotope": "105Pd", "quadrupole_coupling_size_MHz": 14.6, "highest_NQR_line_MHz": 4.39}, "Pd2": {"Vzz_1e21_V_per_m2": 1.04, "asymmetry": 0.0, "isotope": "105Pd", "quadrupole_coupling_size_MHz": 16.5, "highest_NQR_line_MHz": 4.96}, "Pd3": {"Vzz_1e21_V_per_m2": -2.99, "asymmetry": 0.76, "isotope": "105Pd", "quadrupole_coupling_size_MHz": 47.7, "highest_NQR_line_MHz": 13.1}, "Zn": {"Vzz_1e21_V_per_m2": -3.06, "asymmetry": 0.0, "isotope": "67Zn", "quadrupole_coupling_size_MHz": 9.03, "highest_NQR_line_MHz": 2.71}, "Ga1": {"Vzz_1e21_V_per_m2": -4.75, "asymmetry": 0.0, "Vzz_axis": "along c", "isotope": "69Ga", "quadrupole_coupling_size_MHz": 19.6, "highest_NQR_line_MHz": 9.82}, "Ga2": {"Vzz_1e21_V_per_m2": -4.93, "asymmetry": 0.05, "Vzz_axis": "along c (towards a neighbouring Pd)", "isotope": "69Ga", "quadrupole_coupling_size_MHz": 20.4, "highest_NQR_line_MHz": 10.2}}}, "structure": {"cell": {"a": 4.056, "c": 11.038}, "sites": [["Y", "2g", 0, 0.5, 0.2563], ["Pd", "1a", 0, 0, 0], ["Pd", "1b", 0.5, 0.5, 0], ["Pd", "2g", 0, 0.5, 0.6426], ["Zn", "1c", 0.5, 0.5, 0.5], ["Ga", "1d", 0, 0, 0.5], ["Ga", "2g", 0, 0.5, 0.8661]], "relaxed_in": "r²SCAN", "starting_structure": "a calculated one from the Alexandria database"}, "ground_state": {"method": "r²SCAN", "program": "our DFT code", "energy_above_hull_meV_per_atom": 27, "magnetic_order": "none"}, "notes_on_the_results": {"notes": ["By Löwdin's projections, Ga1's p orbital along the axis of Vzz holds 0.92 electrons, and the two across it 0.87 each on average; Ga2's p orbital along the axis of Vzz holds 0.85 electrons, and the two across it 0.80 each on average. These counts move charge from anions to cations, so they compare only between sites with like neighbours, and to about 0.03 electron. In our tests an imbalance of under 0.2 electron followed the gradient poorly.", "The gradient at Pd1, Pd2 and Pd3 is what is left of large parts that cancel. In our repeats of gradients over 0.3 × 10²¹ V/m² that passed our other checks, our DFT code's and VASP's sizes differed by over a quarter at 3 of 36 sites of Pd and 12 of 55 of Pt.", "At Y, Pd1, Pd2, Pd3 and Zn, a coarser mesh of k-points may change the gradient by up to a quarter, or by 0.04 × 10²¹ V/m² where it is small."]}, "run_times": {"this_property": ["Our DFT code, r²SCAN single point with electric field gradients (10 atoms, 2,250 k-points): 39 s on 16 vCPUs (AMD EPYC).", "Our DFT code, r²SCAN single point with electric field gradients (10 atoms, 968 k-points): 57 s on 4 vCPUs (AMD EPYC).", "Our DFT code, r²SCAN single point (10 atoms, 486 k-points): 51 s on 4 vCPUs (AMD EPYC).", "Together these used 18 vCPU-minutes."]}}